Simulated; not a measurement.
{"formula": "Sr4Nb2O9", "space_group": "Immm", "property": "spin–orbit splittings at the band edges", "method": {"name": "r²SCAN with spin–orbit coupling", "program": "dft", "known_error": "In our tests on 11 semiconductors with no atom heavier than tellurium, r²SCAN's split-off energies were typically 5% under the measured ones (in Carrier and Wei, arXiv:cond-mat/0403409), while its gaps are usually too narrow, and its spin splittings have had only one test against measurement (Sakano et al., arXiv:1205.3005)."}, "notes": ["The bands, and so the gap, were made self-consistent with spin–orbit coupling, with no atom moved.", "The crystal has an inversion, which with time reversal keeps every level twofold, so no band's spins are split.", "Coordinates of k are in the reciprocal axes of the conventional cell.", "The remaining notes are on the crystal's structure and ground state.", "In a wide-gap oxide of Ti, V, Nb, Ta, Mo or W, the gap in r²SCAN is typically 0 to 15% below the measured edge of absorption, by our tests."], "caution": "The crystal's structure or ground state is in some doubt; see the notes after the results.", "values": {"r²SCAN_gap_without_the_coupling_eV": 3.36, "r²SCAN_gap_with_the_coupling_eV": 3.35, "valence_top_at": "near k = (0, 0.39, 0.06)", "conduction_bottom_at": "Γ", "valence_spin_splitting_meV": 0, "valence_spin_splitting_coefficient_α_eV_Å": 0, "conduction_spin_splitting_meV": 0, "conduction_spin_splitting_coefficient_α_eV_Å": 0}, "structure": {"cell": {"a": 5.892, "b": 8.229, "c": 18.664}, "sites": [["Sr", "4g", 0, 0.2354, 0], ["Sr", "4i", 0, 0, 0.172], ["Sr", "8l", 0, 0.2301, 0.3578], ["Nb", "2b", 0, 0.5, 0.5], ["Nb", "2c", 0.5, 0.5, 0], ["Nb", "4j", 0.5, 0, 0.3375], ["O", "4h", 0, 0.2475, 0.5], ["O", "8l", 0, 0.2758, 0.136], ["O", "8m", 0.2304, 0, 0.4246], ["O", "8m", 0.2509, 0, 0.2746], ["O", "8m", 0.2717, 0, 0.0753]], "relaxed_in": "r²SCAN", "starting_structure": "a calculated one from the Materials Project"}, "ground_state": {"method": "r²SCAN", "program": "dft", "energy_above_hull_meV_per_atom": 67, "magnetic_order": "none"}, "notes_on_the_results": {"notes": ["Without the coupling, neither edge is a threefold level that lies clear of the other bands, so no split-off energy is given.", "The remaining notes are on the crystal's structure and ground state.", "The crystal lies 67 meV per atom above another structure of this formula, one from the Materials Project in space group P6_3/m."]}, "run_times": {"this_property": ["r²SCAN+SOC single point with band energies (30 atoms, 24 k-points, with a search for the band edges over many further k-points): 28 s on 16 vCPUs (Intel Xeon)."]}}